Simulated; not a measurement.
{"formula": "La2MgAu3Al4", "space_group": "P-4m2", "property": "orbital make-up of the electronic states", "method": {"name": "r²SCAN, with Löwdin's projections of the states", "program": "our DFT code", "known_error": "In our tests on 61 crystals, our DFT code and VASP agreed within 0.05 eV on a centre and 1 point on a share nine times in ten, but another choice of orbitals often changes a share by 10 to 60% of itself, and typically moves a centre by 0.1 eV, or by 0.3 for an early metal's d and 0.7 for a metal's p."}, "notes": ["Our DFT code projects the states on free atoms' orbitals, made orthogonal by Löwdin's method, and our own script averages over energy, so counts and shares are approximate.", "A shell's centre is the mean energy of the middle 80% of its filled states, over all its element's atoms, and its marks are the means around their 10% and 90% points. Its count includes its share of the bonds, so a formally empty shell has one too.", "Energies are from the Fermi level, and states are counted down to −12 eV, or −17 for La 5d and Al 3p. A shell may have gaps between its marks, so its centre is a mean and needn't be a level. Weight in a distant band can pull a mark far out, and the centre too.", "Densities of states are of both spins, and are converged to about 5%, except beside narrow peaks and in dips. Those at the Fermi level are averaged over about 0.1 eV, so beside a steep edge they take in its tail.", "The rest of the states lies in shells that aren't named, such as most elements' outer s, or in no orbital, as between the atoms. Most metals' empty p shells aren't projected on, so their neighbours' counts and shares take in part of that weight.", "The d shell of La is wide enough to take in part of the neighbours' states, so its weight in the filled states and at the Fermi level can be too high.", "The f shell of La is empty in the free atom, so its count is mixed in from other states, and its weight in the filled states and at the Fermi level depends much on the projection.", "These states are calculated without spin–orbit coupling, which would split Au 5d."], "values": {"filled_shells": {"La 5d": {"electrons_per_atom": 2.3, "centre_eV": -2.06, "lower_mark_eV": -6.2, "upper_mark_eV": -0.2}, "La 4f": {"electrons_per_atom": 0.1, "centre_eV": -1.71, "lower_mark_eV": -5.5, "upper_mark_eV": -0.2}, "Au 5d": {"electrons_per_atom": 9.5, "centre_eV": -5.32, "lower_mark_eV": -6.3, "upper_mark_eV": -4.2}, "Al 3p": {"electrons_per_atom": 2.4, "centre_eV": -2.57, "lower_mark_eV": -6.5, "upper_mark_eV": -0.4}}, "states_at_the_fermi_level_per_eV_per_atom": 0.47, "mean_states_per_eV_per_atom_in_ranges_from_the_fermi_level": {"−1.5 to 0 eV": 0.59, "−0.3 to 0 eV": 0.53, "0 to 0.3 eV": 0.43, "0 to 1.5 eV": 0.32}, "shares_at_the_fermi_level_percent": {"Al 3p": 38, "La 5d": 38, "Au 5d": 6, "La 4f": 4, "the rest": 14}, "states_at_the_fermi_level_per_eV_per_atom_of_its_element": {"La 5d": 0.88, "La 4f": 0.088, "Au 5d": 0.091, "Al 3p": 0.45}}, "structure": {"cell": {"a": 4.405, "c": 10.966}, "sites": [["La", "2g", 0, 0.5, 0.2561], ["Mg", "1a", 0, 0, 0], ["Au", "1b", 0.5, 0.5, 0], ["Au", "2g", 0, 0.5, 0.6252], ["Al", "1c", 0.5, 0.5, 0.5], ["Al", "1d", 0, 0, 0.5], ["Al", "2g", 0, 0.5, 0.8558]], "relaxed_in": "r²SCAN", "starting_structure": "a calculated one from the Alexandria database"}, "ground_state": {"method": "r²SCAN", "program": "our DFT code", "energy_above_hull_meV_per_atom": 20, "magnetic_order": "none"}, "notes_on_the_results": {"notes": ["Within 1.5 eV of the Fermi level the density of states, per eV and atom and averaged over about 0.1 eV, is highest (0.76) at −0.80 eV. It stays above half of that from −1.53 to +0.33 eV, which reaches beyond those 1.5 eV. Within 1.5 eV of the Fermi level it is lowest (0.24) at the upper end of that range."]}, "run_times": {"this_property": ["Our DFT code, r²SCAN single point with density of states (10 atoms, 256 k-points, 1,350-point k-mesh for the density of states): 32 s on 16 vCPUs (AMD EPYC)."]}}